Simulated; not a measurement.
{"formula": "Rb2SnI6", "space_group": "Fm-3m", "property": "electronic permittivity and Born charges", "method": {"name": "HSE06 perturbation theory, with the ions held, on the structure from r²SCAN+rVV10", "program": "dft", "known_error": "In our tests of HSE06 on 19 crystals without moments, the electronic permittivity was typically 2% from the measured one, and at worst 35% too low."}, "notes": ["The indices and the reflectance, at normal incidence, hold well below the gap and above the vibrations, and the polarisability is by Clausius and Mossotti's relation.", "Tensors have x along a and y in the plane of a and b, and a Born tensor is that of the atom at its site's listed position, with a row for each direction of the field.", "The remaining notes are on the crystal's structure and ground state.", "A real form can lie above another if it is made at high pressure or temperature. DFT can also misrank two forms, as r²SCAN puts rutile above anatase, and hcp Co above bcc.", "The ground state's two gaps alone don't show whether spin–orbit coupling has inverted the bands."], "caution": "Some of these results are doubtful; see the notes after them.", "values": {"electronic_permittivity": 4.28, "refractive_index": 2.07, "principal_refractive_indices": [2.069, 2.069, 2.069], "birefringence": 0.0, "reflectance_below_the_gap": 0.121, "electronic_polarisability_Å3_per_formula_unit": 47.5, "electronic_permittivity_tensor": [[4.28, 0, 0], [0, 4.28, 0], [0, 0, 4.28]], "born_charges_e": [{"site": "Rb", "mean": 1.33}, {"site": "Sn", "mean": 3.85}, {"site": "I", "mean": -1.08, "tensor": [[-1.96, 0, 0], [0, -0.64, 0], [0, 0, -0.64]]}]}, "structure": {"cell": {"a": 11.505}, "sites": [["Rb", "8c", 0.25, 0.25, 0.25], ["Sn", "4a", 0, 0, 0], ["I", "24e", 0.2489, 0, 0]], "relaxed_in": "r²SCAN+rVV10", "starting_structure": "a measured one from the Crystallography Open Database"}, "ground_state": {"method": "r²SCAN+rVV10", "program": "dft", "energy_above_hull_meV_per_atom": 11, "magnetic_order": "none"}, "notes_on_the_results": {"notes": ["The DFT code puts the error of ε∞ from its k-points at 0.065, or 1.5% of its mean, which is within the 5% that we allow.", "Where the gap without exact exchange is narrow or closed, as it is here, HSE06's electronic permittivity can be far off.", "Spin–orbit coupling may invert the bands, and these values, which leave it out, could then be far off.", "The structure's stability wasn't tested in HSE06. In r²SCAN+rVV10 a vibration at Γ is imaginary, at 26i cm⁻¹.", "The remaining notes are on the crystal's structure and ground state.", "The crystal lies 11 meV per atom above another structure of this formula, one from Alexandria in space group P2_1/c.", "In r²SCAN+rVV10, a gap as narrow as this crystal's is often half the real one, or less."]}, "run_times": {"this_property": ["HSE06 single point (9 atoms, 3×3×3 k-mesh): 15 s on 16 vCPUs (AMD EPYC).", "HSE06 DFPT permittivity and Born charges with their ground state (9 atoms, 3×3×3 k-mesh, 6×6×6 k-mesh for the field's response in a reduced basis, 2×2×2 k-mesh for the exact exchange in that response): 7.9 min on 32 vCPUs (AMD EPYC).", "Together these used 4.3 vCPU-hours."]}}